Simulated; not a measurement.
{"formula": "Ba2RhAu", "space_group": "Amm2", "property": "relaxed structure and formation energy", "method": {"name": "r²SCAN", "program": "dft", "known_error": "On alloys and other crystals with few anions or none in our tests, it missed measured formation enthalpies by 0.05 eV per atom and volumes by 1.5% on average. Its competing phases and elements may have used any of our builds. Put on one zero, their energies agreed within 0.13 meV per atom in nine of ten, but about one magnetic run in fifty ended in another state."}, "notes": ["A learned potential took the relaxation's first steps, and DFT finished it. No distortion of lower symmetry was looked for, except any that an order of spins or orbitals brings, so the crystal may be unstable against one.", "The values with spin–orbit coupling rest on a further run, with no atom moved. All the others leave it out.", "The hull is built from a list of measured and predicted phases of these elements, in the same method. Most of those were relaxed by a learned potential and then loosely by DFT, which in a few left the potential's cell as it was.", "In our tests the cohesive energies of 22 transition metals missed by 0.4 eV per atom on average, and a compound carries its elements' errors in proportion.", "The states at the Fermi level are averaged over about 0.1 eV.", "A label such as Ba1 counts that element's sites, in the structure's order.", "The formation energy is relative to bcc Ba, fcc Rh and fcc Au."], "values": {"formation_energy_eV_per_atom": -0.466, "energy_above_hull_meV_per_atom": 40, "cohesive_energy_eV_per_atom": 3.7, "band_gap_eV": 0.0, "states_at_fermi_level_per_eV_per_atom": 0.22, "unenhanced_sommerfeld_coefficient_mJ_per_K2_per_mol_of_atoms": 0.51, "density_g_per_cm3": 7.73, "volume_Å3_per_atom": 30.87, "magnetic_order": "none", "formation_energy_with_spin_orbit_eV_per_atom": -0.469, "band_gap_with_spin_orbit_eV": 0.0, "states_at_fermi_level_with_spin_orbit_per_eV_per_atom": 0.21, "dimensions_of_bonding": 3, "is_polar": true, "nearest_neighbours_Å": {"Rh–Au": 2.77, "Ba–Au": 3.29, "Ba–Rh": 3.3}, "neighbours": {"Ba1": "3 Rh (2 at 3.30 and 1 at 3.45 Å), 4 Au at 3.37 Å and 6 Ba (2 at 4.02 and 4 at 4.14 Å)", "Ba2": "3 Au (2 at 3.29 and 1 at 3.46 Å), 4 Rh at 3.37 Å and 6 Ba (2 at 4.02 and 4 at 4.14 Å)", "Rh": "2 Au at 2.77 Å (114° apart) and 7 Ba (2 at 3.30, 4 at 3.37 and 1 at 3.45 Å)", "Au": "2 Rh at 2.77 Å (114° apart) and 7 Ba (2 at 3.29, 4 at 3.37 and 1 at 3.46 Å)"}, "lowest_mixture_of_other_formulas": [{"formula": "BaAu", "space_group": "Pnma", "share_of_atoms": 0.5, "formation_energy_eV_per_atom": -0.789, "structure_is_from": "the Materials Project"}, {"formula": "BaRh", "space_group": "R-3m", "share_of_atoms": 0.5, "formation_energy_eV_per_atom": -0.223, "structure_is_from": "Alexandria"}], "energy_above_that_mixture_meV_per_atom": 40}, "structure": {"cell": {"a": 4.648, "b": 4.543, "c": 11.693}, "sites": [["Ba", "2a", 0, 0, 0], ["Ba", "2b", 0.5, 0, 0.2806], ["Rh", "2a", 0, 0, 0.7049], ["Au", "2b", 0.5, 0, 0.5766]], "relaxed_in": "r²SCAN", "before_relaxation": {"source": "a calculated one, made by putting other elements into a structure from the Materials Project or the Crystallography Open Database and relaxing it with the learned potential PET-OMat", "space_group": "Amm2", "cell": {"a": 4.741, "b": 4.575, "c": 11.947}, "sites": [["Ba", "2a", 0, 0, 0], ["Ba", "2b", 0.5, 0, 0.2779], ["Rh", "2a", 0, 0, 0.6987], ["Au", "2b", 0.5, 0, 0.5737]]}}, "notes_on_the_results": {"notes": ["Another structure of this formula, one built by analogy with a form of Mg₂RhAu, in space group Fm-3m, lies 77 meV per atom above the crystal.", "No lower state came from starting with parallel or opposed spins.", "It has no gap, as the valence and conduction bands overlap, by at least 0.38 eV.", "With spin–orbit coupling it has no gap, as the valence and conduction bands overlap by at least 0.31 eV. Without it there is none, as they overlap by at least 0.38 eV. The two overlaps come from different k-points, so a change in them needn't all be the coupling's."]}, "run_times": {"relaxation_and_ground_state": ["The learned potential PET-MAD, first guess at the structure, which DFT may not use (4 atoms): 12 s on 4 vCPUs (AMD EPYC).", "r²SCAN single point, 10 runs: from 10 s (4 atoms, 288 k-points, light settings) to 35 s (8 atoms, 144 k-points, spin-polarised, light settings) on 4 vCPUs (AMD EPYC), summing to 3.4 min.", "r²SCAN relaxation (4 atoms, 320 k-points, 6 steps): 17 s on 4 vCPUs (AMD EPYC).", "r²SCAN relaxation (4 atoms, 1,600 k-points, 6 steps): 28 s on 16 vCPUs (AMD EPYC).", "r²SCAN single point with band energies, 3 runs (4 atoms, 420 k-points): from 10 s (bands at 31 k-points) to 23 s (bands at 268 k-points) on 4 vCPUs (AMD EPYC), summing to 51 s.", "r²SCAN single point with band energies (4 atoms, 420 k-points, bands at 1,005 k-points): 18 s on 16 vCPUs (AMD EPYC).", "r²SCAN single point with density of states (4 atoms, 1,500 k-points): 22 s on 16 vCPUs (AMD EPYC).", "r²SCAN+SOC single point with density of states (4 atoms, 1,500 k-points): 48 s on 16 vCPUs (AMD EPYC).", "r²SCAN+SOC single point with band energies (4 atoms, 1,500 k-points, bands at 14 k-points): 32 s on 16 vCPUs (AMD EPYC).", "Together these used 58 vCPU-minutes."]}}